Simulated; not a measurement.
{"defect": "a vacancy of O", "passivant": "2 F", "place": "2.0 Å into the amorphous Al₂O₃ from interface 1, amorphous InGaZnO₄ under amorphous Al₂O₃", "stack": "amorphous Al₂O₃ on amorphous InGaZnO₄", "series": ["the passivants of one O vacancy (at O122, a vacancy of O) in a stack of amorphous Al₂O₃ on amorphous InGaZnO₄, by the passivant", "2 F at the O vacancy of amorphous Al₂O₃ in a stack of amorphous Al₂O₃ on amorphous InGaZnO₄, by its depth at interface 1, amorphous InGaZnO₄ under amorphous Al₂O₃"], "model": "The clean cell has 270 atoms and is 11.0 × 11.0 Å in the plane. It repeats 14 Å of amorphous InGaZnO₄ and 11 Å of amorphous Al₂O₃, with no vacuum. The periodic stack has 14 Å of amorphous InGaZnO₄ and 11 Å of amorphous Al₂O₃, with two abrupt interfaces and no hydrogen. Both glasses were melted and quenched together, with walls to keep their cations from mixing, on the learned potential NEP89, and then annealed on the learned potential PET-MAD, while a restraint kept the layers from polarising along the normal. This one was chosen from 8 that r²SCAN relaxed, by their energies, gaps, built-in fields and odd coordinations. r²SCAN aged it by keeping whichever of 630 local disturbances lowered it, and relaxed its atoms and its period at a fixed area. The disorder of so small a cell leaves a built-in field of about 0.4 V/nm in the amorphous InGaZnO₄, in r²SCAN. It is one model of many possible local structures.", "method": "Plane-wave PAW DFT in our DFT code, with waves that fade out about a cutoff of 510 eV and end at 561, the one k-point (¼, ¼, ¼) and 0.01 eV of Gaussian smearing. The meta-GGA r²SCAN and the screened hybrid HSE06 each relaxed all the atoms, at a fixed lattice. The learned potential PET-MAD, which knows no charge, relaxed 56 starts of the bare defect and 58 with the passivant, and proposed their forms. Rough neutral single points, and then the relaxed states' orbitals, suggested which charges could be stable with the Fermi level between about 0.1 and 4.2 eV on HSE06's scale below. No charge past ±4 was tried, nor past ±2 in a cell that differs from the clean one only by an O atom or an added H. r²SCAN relaxed the likeliest forms, and any that were built by rule, with the charge +2, +1 or 0 when bare and +2, +1 or 0 with the passivant. In each charge that the bare defect or the passivated one held, it also relaxed any new form among the lowest two that another learned potential found from those forms and 32 or more distortions. For the bare and the passivated defect that search had two rounds, whose starts and forms are counted together, repeats included. The second had more and other distortions, and handed up to twice as many forms to r²SCAN. HSE06 relaxed the lowest of them, and further starts. Each charge's lowest state was then solved again with a free spin and a search for lower electronic states. A charge counts only if it stays at the defect, and its periodic images are removed by this study's own solution of Komsa and Pasquarello's model for layered dielectrics. The single points are only of the charges that HSE06 holds. So small a cell can't show a shallow level. A layer's band edges are calculated apart, in the same functional on a k-mesh, and lined up by the potential at its inner atoms. They are the bulk material's, and lack a thin layer's confinement, though a monolayer's are those of the lone sheet. A crystal's have r²SCAN's shift from spin–orbit coupling, which nothing else has, and a glass's lie in the tails of its bands. No energy has vibrations or temperature.", "known_errors": "Against 10 measured activation energies of H₂'s reaction with dangling bonds and of the H's loss, with zero-point terms, HSE06 was 0.35 eV off on average (16% of their size). That missed our marks, but beat predicting no change between like cases. The others' mean misses were: HISS 0.36 eV (17%), r²SCAN 0.39 eV (18%). At the Si and Ge of a channel, its barriers counted from H₂ in the gas were on average 0.33 eV too low (21%), and its energies to free an H atom 0.48 eV too high (18%). Some of the measured barriers count from H₂ dissolved in the oxide, which could move that first error by 0.1 eV (6%) either way. Those are all in Si, SiGe, SiC or SiO₂, and no other material's, passivant's or step's energy was checked. r²SCAN's anharmonic X–H stretches were on average 2.6% from 12 measured ones, some of them on free surfaces. That failed our check, as it did no better between like cases than predicting no change. Against 10 measured levels of dangling bonds at Si and SiC under SiO₂, HSE06 was 0.58 eV off on average (28% of the gap). That failed our check, as it did no better between like cases than predicting no change. On Si its +1/0 levels were on average 0.31 eV too low (28%), and its 0/−1 levels 0.13 eV too high (12%). On SiC those of a C adatom over a second-layer C, which may not be the measured centre, were 2.01 eV too high (62%). Against 46 measured levels of main-group defects in bulk crystals, placed in the middle of such stacks' channels, HSE06 gave a value for 43, and was 0.13 eV off on average (7% of the gap). That missed our marks, but beat predicting no change between like cases. Against 24 measured levels of transition metals placed likewise, HSE06 was 0.18 eV off on average (13% of the gap). That passed our check. Against 9 measured levels in insulators, which are less surely assigned, HSE06 gave a value for 7, and was 0.54 eV off on average (8% of the insulator's calculated gap), mostly too low. That missed our marks, but beat predicting no change between like cases. Against 36 measured valence offsets at insulators, HSE06 was 0.73 eV off on average (36% of their size), mostly too low. That missed our marks, but beat predicting no change between like cases. HSE06's isotropic hyperfine couplings were a median of 22% from 9 measured ones. That missed our marks, but beat predicting no change between like cases. This stack's HSE06 barrier for holes from amorphous InGaZnO₄ into amorphous Al₂O₃, as a mean over its interfaces, is 1.21 eV (127%) under one laboratory's measurement, and has the opposite sign, so which side's band edge is the higher is probably wrong here. A 4×4 k-mesh moved r²SCAN's formation energies of seven defects by up to 0.03 eV (about 1%) in a stack on Si that is 12 Å wide, and a Si vacancy's by 0.18 eV (about 5%) in one of 11 Å. The search for forms had one round unless the method says two, and it can miss a lower one, above all in a glass. After one round, a harder search put some charge over 0.1 eV lower in r²SCAN in 18 of 70 random defects, by 0.55 eV on average (19% of those formation energies) and up to 1.3. After two, a third round did so in 8 of 50 others, by 0.47 eV on average (23% of those formation energies) and up to 1.0. A state with fewer than two unpaired electrons had our DFT code's light search for lower electronic states, and its standard one lowered none of 180 such states. In 139 defects, VASP's r²SCAN levels on the same structures differed by 0.02 eV on average (0.8% of the first layer's HSE06 gap). In 73 cases drawn at random, a wider search from another seed found a passivated form over 0.1 eV lower in r²SCAN for 21, by up to 3.44 eV (74% of its binding energy). In 69 cases, VASP's r²SCAN binding energy on the same structures differed by 0.03 eV on average (0.5%).", "notes": ["The lone interstitial: In HSE06's charge −1 it brings the new bonds In21–O72, In39–O117, Al150–F271, Al154–O199, Al162–O239 and Al183–F271.", "In HSE06 the valence band of amorphous Al₂O₃ reaches into the gap of amorphous InGaZnO₄, to 0.32 eV, so a level or a Fermi level under that lies in that band.", "Bare: In charge +2 the atoms ended in different forms in HSE06 and r²SCAN, so part of their difference is one of structure.", "Bare: No vacancy was annealed. An ionic glass can close up around an ionised one, so charge +2 may reach lower forms, which would raise its levels. In two bulk cells of amorphous IGZO, anneals gained 0.5 to 0.9 eV, though much of that may have been the glass's own ageing.", "Bare: The defect may have further levels in its own layer's wider gap, since a charge whose orbital lies in the bands of amorphous InGaZnO₄ can't be kept on it here.", "Bare: At a level outside the gap of amorphous InGaZnO₄, one of the two charges would in time give its carrier to those bands. It stays at the defect here, since this thin cell's gap is wider or its own atoms hold it.", "With the passivant: Other charges were tried only in r²SCAN, which gave none that HSE06 took up. This cell can't show a shallow level.", "With the passivant: The defect may have further levels in its own layer's wider gap, since a charge whose orbital lies in the bands of amorphous InGaZnO₄ can't be kept on it here."], "conventions": "Edges, levels and orbitals count from each functional's own valence edge of amorphous InGaZnO₄, where that layer comes nearest to the bare defect, though a lone interstitial inside that layer counts from the edge at its own place. A built-in field makes that edge vary with depth, which moves any energy that changes the charge. A binding energy is what it takes to remove the passivant, and a reaction energy is negative where passivation gives energy off. An energy at an edge or at mid-gap has the Fermi level there in amorphous InGaZnO₄, and each defect in its lowest held charge. Atoms keep their numbers in the clean stack, added ones follow those, and z runs across the layers. Each near atom is at its periodic image nearest the defect, so a bond may cross the cell's edge. An IAO charge is an atom's charge in our DFT code's intrinsic atomic orbitals.", "band_edges_eV": {"HSE06": {"amorphous InGaZnO₄": {"valence": 0.0, "conduction": 2.62}, "amorphous Al₂O₃": {"valence": 0.32, "conduction": 5.75}}, "HISS": {"amorphous InGaZnO₄": {"valence": 0.0, "conduction": 3.55}, "amorphous Al₂O₃": {"valence": 0.25, "conduction": 6.76}}, "TASK": {"amorphous InGaZnO₄": {"valence": 0.0, "conduction": 2.47}, "amorphous Al₂O₃": {"valence": 0.21, "conduction": 6.33}}, "r²SCAN": {"amorphous InGaZnO₄": {"valence": 0.0, "conduction": 1.51}, "amorphous Al₂O₃": {"valence": 0.29, "conduction": 4.66}}}, "binding_energy_eV": {"against 2 free F atoms": {"with both in charge 0": {"HSE06": 10.26, "HISS": 10.7, "r²SCAN": 10.91}, "at the valence edge": {"HSE06": 4.43, "HISS": 3.56, "r²SCAN": 6.88}, "at mid-gap": {"HSE06": 7.05, "HISS": 7.11, "r²SCAN": 8.39}, "at the conduction edge": {"HSE06": 9.68, "HISS": 10.67, "r²SCAN": 9.9}}, "against 2 separate atoms of interstitial F, as found at one place 4.2 Å into the amorphous Al₂O₃": {"at the valence edge, where HSE06 gives that the charge −1": {"HSE06": 2.13, "r²SCAN": 2.12}, "at mid-gap, where HSE06 gives that the charge −1": {"HSE06": 2.13, "r²SCAN": 2.12}, "at the conduction edge, where HSE06 gives that the charge −1": {"HSE06": 2.13, "r²SCAN": 2.12}}}, "reaction_energy_at_mid-gap_eV": {"exchanging atoms with F₂ molecules": {"HSE06": -5.5, "HISS": -5.82, "r²SCAN": -6.68}, "from 2 HF, giving off H₂": {"HSE06": 0.31, "HISS": 0.26, "r²SCAN": -1.04}}, "effect on the gap of amorphous InGaZnO₄": {"bare, it has the charge +2 across the gap, as a fixed charge or an ionised donor; with the passivant, it is neutral across the gap": ["HSE06", "HISS", "r²SCAN"]}, "lowest_held_charges_as_the_Fermi_level_rises_through_that_gap": {"bare": {"HSE06": ["+2"], "HISS": ["+2"], "TASK": ["+2", "0"], "r²SCAN": ["+2"]}, "passivated": {"HSE06": ["0"], "HISS": ["0"], "r²SCAN": ["0"]}}, "charge_transition_levels_eV": {"bare": {"+2/+1, which are never the lowest together in HSE06": {"HSE06": 3.46, "HISS": 4.22, "TASK": 2.71, "r²SCAN": 2.47}, "+2/0": {"HSE06": 2.92, "HISS": 3.57, "TASK": 2.13, "r²SCAN": 2.01}, "+1/0, which are never the lowest together in HSE06": {"HSE06": 2.37, "HISS": 2.92, "TASK": 1.55, "r²SCAN": 1.56}}, "passivated": "No deep level was found."}, "agreement_of_the_functionals": {"spread_of_the_binding_energy_at_mid-gap": "1.34 eV, or 19% of HSE06's binding energy", "all_give_the_reaction_with_the_elements_one_sign": true, "all_give_one_effect_on_the_gap": true}, "bare_at_mid-gap_in_HSE06": [{"charge": "+2", "net_spin_moment_mu_B": 0, "atoms": [{"atom": "Al183", "bonds_angstrom": {"O199": 1.663, "O220": 1.734, "O205": 1.761, "O228": 1.888}, "bond_angles_degrees": [86.0, 87.8, 99.8, 107.5, 141.1, 144.0], "iao_charge": 1.35, "iao_charge_in_the_clean_stack": 1.34}, {"atom": "Al178", "bonds_angstrom": {"O264": 1.744, "O101": 1.774, "O262": 1.776, "O259": 1.807}, "bond_angles_degrees": [94.1, 100.2, 110.3, 114.7, 116.0, 122.4], "iao_charge": 1.35, "iao_charge_in_the_clean_stack": 1.35}, {"atom": "In25", "bonds_angstrom": {"O106": 2.055, "O117": 2.09, "O229": 2.097, "O225": 2.123}, "bond_angles_degrees": [88.7, 92.5, 109.5, 116.3, 120.0, 126.4], "iao_charge": 1.31, "iao_charge_in_the_clean_stack": 1.31}, {"atom": "Ga12", "bonds_angstrom": {"O74": 1.832, "O83": 1.846, "O119": 1.893, "O268": 1.906}, "bond_angles_degrees": [85.7, 93.3, 96.9, 116.8, 128.8, 139.0], "iao_charge": 1.13, "iao_charge_in_the_clean_stack": 1.11}, {"atom": "O259", "bonds_angstrom": {"Al168": 1.797, "Al178": 1.807, "Al180": 1.976}, "bond_angles_degrees": [116.2, 118.1, 125.2], "iao_charge": -0.89, "iao_charge_in_the_clean_stack": -0.88}, {"atom": "Al145", "bonds_angstrom": {"O199": 1.678, "O219": 1.759, "O137": 1.794, "O71": 1.825}, "bond_angles_degrees": [99.6, 100.1, 102.9, 106.1, 115.2, 130.4], "iao_charge": 1.35, "iao_charge_in_the_clean_stack": 1.31}, {"atom": "O211", "bonds_angstrom": {"Al141": 1.798, "Al184": 1.859, "Al190": 1.911}, "bond_angles_degrees": [93.7, 100.3, 119.2], "iao_charge": -0.9, "iao_charge_in_the_clean_stack": -0.89}, {"atom": "Al150", "bonds_angstrom": {"O234": 1.786, "O270": 1.789, "O219": 1.82, "O236": 1.839, "O233": 1.926}, "iao_charge": 1.33, "iao_charge_in_the_clean_stack": 1.27}], "distances_across_the_defect_angstrom": {"Al183–In25": 3.66, "Al183–Al178": 4.78, "Al178–In25": 4.83}, "new_bonds_angstrom": {"Zn44–O104": 2.26, "Al146–O213": 2.1, "Al178–O259": 1.81, "Al183–O228": 1.89, "Al190–O211": 1.91}, "broken_bonds_angstrom": {"Ga12–O259": 2.81, "Al145–O211": 2.91, "Al150–O199": 3.31, "Al159–O219": 2.87, "Al176–O228": 2.96}, "largest_move_of_a_host_atom_angstrom": {"within 5 Å": 1.23, "beyond": 0.65}, "included_correction_for_periodic_images_eV": 0.24}], "passivated_in_HSE06": [{"charge": "0", "net_spin_moment_mu_B": 0, "atoms": [{"atom": "F271", "bonds_angstrom": {"Al178": 1.751, "Al183": 1.923}, "bond_angles_degrees": [130.1], "iao_charge": -0.49}, {"atom": "F272", "bonds_angstrom": {"Al146": 1.816, "Al183": 1.875}, "bond_angles_degrees": [165.9], "iao_charge": -0.5}, {"atom": "Al183", "bonds_angstrom": {"O205": 1.778, "O199": 1.782, "O220": 1.79, "F272": 1.875, "F271": 1.923}, "iao_charge": 1.38, "iao_charge_in_the_clean_stack": 1.34}, {"atom": "Al178", "bonds_angstrom": {"O262": 1.726, "O264": 1.735, "O101": 1.745, "F271": 1.751}, "bond_angles_degrees": [93.2, 104.2, 104.9, 106.4, 112.0, 131.3], "iao_charge": 1.41, "iao_charge_in_the_clean_stack": 1.35}, {"atom": "In25", "bonds_angstrom": {"O106": 2.108, "O225": 2.132, "O229": 2.168, "O117": 2.207}, "bond_angles_degrees": [85.3, 86.5, 107.4, 115.4, 124.6, 131.8], "iao_charge": 1.31, "iao_charge_in_the_clean_stack": 1.31}, {"atom": "In39", "bonds_angstrom": {"O218": 2.035, "O102": 2.056, "O70": 2.086, "O261": 2.212, "O117": 2.427}, "iao_charge": 1.24, "iao_charge_in_the_clean_stack": 1.25}, {"atom": "O72", "bonds_angstrom": {"Ga1": 1.839, "Ga2": 1.871, "In21": 2.432}, "bond_angles_degrees": [108.9, 116.3, 118.5], "iao_charge": -0.8, "iao_charge_in_the_clean_stack": -0.8}], "distances_across_the_defect_angstrom": {"Al183–Al178": 3.33, "Al183–In25": 3.52, "Al178–In25": 4.05}, "new_bonds_angstrom": {"In39–O117": 2.43, "Al146–F272": 1.82, "Al178–F271": 1.75, "Al183–F271": 1.92, "Al183–F272": 1.88}, "broken_bonds_angstrom": {"In39–O72": 3.02}, "largest_move_of_a_host_atom_angstrom": {"within 5 Å": 0.46, "beyond": 0.46}, "included_correction_for_periodic_images_eV": 0.0, "near_atoms_angstrom": {"F271": [-0.72, 0.49, -0.43], "F272": [0.88, -0.67, 0.67], "Al183": [0.01, 0.86, 1.31], "Al178": [-2.25, -0.22, -0.88], "O225": [1.39, -1.04, -1.9], "Al146": [1.64, -1.97, -0.35], "In25": [1.45, 1.09, -1.89], "O199": [-1.47, 0.33, 2.16], "O205": [0.09, 2.55, 0.78], "O115": [0.01, -2.87, -0.24], "O262": [-2.59, -1.38, 0.35], "O220": [1.31, 0.82, 2.54], "O229": [2.45, 1.71, -0.07], "O264": [-1.94, -0.97, -2.41], "O106": [-0.25, 2.05, -2.7], "O101": [-2.98, 1.33, -1.23], "Al167": [1.5, -0.79, 3.27], "O133": [3.39, -1.47, -0.06], "O213": [2.25, -2.05, 2.29], "Ga11": [-2.1, 1.91, -2.81], "Al186": [3.93, -1.57, 1.66], "O117": [2.15, 0.96, -3.98], "O102": [1.72, -1.72, -5.15], "O70": [0.01, 1.6, -5.82], "In39": [1.4, 0.07, -6.11], "Ga2": [1.98, -3.16, -6.34], "O218": [2.98, 0.99, -6.99], "O261": [0.49, 0.3, -8.11], "O72": [2.17, -2.2, -7.94], "Ga1": [3.86, -1.88, -8.58], "In21": [0.75, -2.9, -9.79]}}], "higher_forms_with_the_passivant": {"charge 0": {"r²SCAN": [{"eV_higher": 0.26, "net_spin_moment_mu_B": 0, "new_bonds_angstrom": {"In25–O204": 2.5, "In37–O218": 2.36, "In39–O117": 2.25, "In39–F272": 2.08, "Zn44–O104": 2.15, "Al178–F271": 1.85, "Al183–F271": 1.83}, "broken_bonds_angstrom": {"In22–O65": 3.08, "In37–O100": 3.08, "In39–O72": 3.35}}, {"eV_higher": 0.35, "net_spin_moment_mu_B": 0, "new_bonds_angstrom": {"In25–F271": 2.32, "Zn44–F272": 2.14, "Al178–O259": 1.92, "Al178–F272": 1.82, "Al183–F271": 1.73}, "broken_bonds_angstrom": {"Ga12–O259": 2.64}}, {"eV_higher": 0.74, "net_spin_moment_mu_B": 0, "new_bonds_angstrom": {"In25–F271": 2.38, "Al146–O213": 2.19, "Al159–F272": 1.91, "Al178–F271": 1.75, "Al183–F272": 1.78}}]}}, "charges_tried_and_not_held_with_the_passivant": {"r²SCAN": {"+2": "a hole lay in the stack's own filled states, wholly or in part", "+1": "the charge or a change of bonds went elsewhere in the stack"}}, "run_times": ["r²SCAN relaxation in our DFT code, 42 runs (269 to 271 atoms): 71 to 1,020 s each on 16 vCPUs (AMD EPYC, Intel Xeon).", "search of the defect's forms with the learned potential PET-MAD, 6 runs (269 to 271 atoms): 228 to 638 s each on 16 vCPUs (AMD EPYC, Intel Xeon).", "r²SCAN single point with a search for lower states in our DFT code, 6 runs (269 to 271 atoms): 120 to 561 s each on 16 vCPUs (AMD EPYC, Intel Xeon).", "r²SCAN rough single points on the proposed forms in our DFT code, 12 runs (269 to 271 atoms): 96 to 329 s each on 16 vCPUs (AMD EPYC, Intel Xeon).", "relaxations with a learned potential, and not DFT, 10 runs (269 to 271 atoms): 4 to 17 s each on one shared H100.", "HSE06 relaxation in our DFT code, 5 runs (269 to 270 atoms): 17 to 25 s each on one H200.", "HSE06 single point with a search for lower states in our DFT code, 4 runs (269 to 271 atoms): 35 to 59 s each on one H200.", "HSE06 single point with a search for lower states in our DFT code (269 atoms): 36 s on one H100.", "HISS single point with a search for lower states in our DFT code, 3 runs (269 to 271 atoms): 50 to 58 s each on one H200.", "HISS single point with a search for lower states in our DFT code, 2 runs (269 to 270 atoms): 63 to 79 s each on one H100.", "TASK single point with a search for lower states in our DFT code, 4 runs (269 to 270 atoms): 129 to 391 s each on 16 vCPUs (AMD EPYC, Intel Xeon).", "HSE06 relaxation in our DFT code, 2 runs (271 atoms): 332 to 413 s each on 16 vCPUs (AMD EPYC, Intel Xeon).", "HSE06 single point with a search for lower states in our DFT code (271 atoms): 622 s on 32 vCPUs (AMD EPYC)."]}